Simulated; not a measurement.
{"step": "CH3CH(CH3)NCC* → CH3CH(CH3)N* + C2*", "face": "CoSi₂(110)", "about": "Part of a network of reactions for the thermal atomic layer deposition of CoSi2 on itself. The slab was cut from the crystal at rev-vdW-DF2's lattice (a = 5.349 Å), and is 7.6 Å thick, with its lowest 60% of atoms held and Co and Si outermost. In rev-vdW-DF2 its surface energy is 16% above that of the lowest face that was tried, (111), at chemical potentials midway between those of the film's equilibria with its two neighbouring solids. In rev-vdW-DF2's tests of this slab with Cl, CO and an adatom, a finer k-mesh than the energies' moved an energy of adsorption by up to 0.03 eV (1.8%), a wider cell (where the site was the same) by 0.02 eV (1.3%), and more held layers by 0.03 eV (1.8%), where the percentages are of those energies' mean size.", "method": "Plane-wave PAW DFT in our DFT code. rev-vdW-DF2 made the structures and vibrations, from starts that learned potentials proposed, and r²SCAN+rVV10, optB88-vdW and RPBE are single points on those structures. optB88-vdW is close kin to rev-vdW-DF2, so their agreement shows little, and RPBE has no dispersion, so it binds large fragments too weakly. A star marks what is adsorbed. Each fragment is alone in its cell on a clean face, where a film that grows is crowded and rough. Energies are electronic, with no zero-point energy unless they say so. The slab is Co30Si60, with its lowest 54 atoms held, in a cell of 1.21 nm² by 25 Å, with a dipole correction. Its k-mesh is 2×2 shifted for structures and 3×3 shifted for energies, which are extrapolated from a Gaussian smearing of 0.2 eV. Each energy had a search for lower electronic states. rev-vdW-DF2's also tested for a magnet, and the other methods have spin only where it found one. Wavenumbers are with the slab held still, so by the reduced mass the stretch of a bond to one of its atoms is too low, by up to about half where that atom is much the lighter. Reactants and products are each at their lowest found, and apart, from runs that aren't among those timed here. Atoms count as bonded within 1.22 times the sum of their covalent radii plus 0.1 Å, and hollows of different stacking aren't told apart.", "search": "The learned potential PET-MAD began 18 scans and 40 guesses with the bonds half made, and refined the lowest, which it also tried at 24 other places. Another learned potential climbed from 32 copies of the lowest tops. DFT tried 2 of the lowest paths, and a lower one may exist. Moves between sites and conformers are taken to be faster than the step. One calculator jumped between all these structures, which is the likely cause of any warning on its trajectory's energy.", "known_errors": ["Against 15 barriers of small molecules on Ru, Rh, Ir and NiAl, derived from measurements (three are those of functionals that match molecular beams, one of them RPBE), the mean absolute error was 0.41 eV (46% of the mean size) in rev-vdW-DF2, 0.50 (55%) in r²SCAN+rVV10, 0.35 (39%) in optB88-vdW and 0.16 (18%) in RPBE. On average rev-vdW-DF2 put the 7 from the gas 0.56 eV (77%) too low, the 5 splittings on the surface 0.29 eV (31%) too low and the 3 recombinations 0.28 eV (22%) too high. In rev-vdW-DF2, 29 differences between them of over 0.2 eV (0.87 on average) were 58% off, and 86% had the right sign. So rev-vdW-DF2 missed our pass mark (0.2 eV and 25%, with differences under 50% off and 85% right in sign). RPBE met it. Trends between faces are barely tested. No measured case had a halogen, a precursor or a large ligand, or was on Mo or a silicide.", "A random 162 steps were searched again on PET-MAD alone, about three times as hard and from another seed. In rev-vdW-DF2 its top was over 0.1 eV lower (about 14% of a typical barrier) in 24, and that much higher in 11. Only 10 of the lower ones were converged saddles that lead to the products, and those were at most 0.5 eV lower.", "As a test of the program alone, VASP made r²SCAN+rVV10 single points on the same structures for 1099 steps of smaller fragments without spin. Its barriers differed from our DFT code's by a mean 0.004 eV (0.6% of their mean size), and by at most 0.03."], "outcome": "The top is a saddle that was converged on DFT's forces, with a negative curvature along its mode. DFT relaxations from its two sides gave the structures before and after it. Those could stop at 0.05 eV/Å, so either may be a shelf and no true minimum.", "top_above_the_reactants_eV": {"rev-vdW-DF2": 0.59, "r²SCAN+rVV10": 0.56, "optB88-vdW": 0.61, "RPBE": 0.54, "range": "0.07 eV, 12% of their mean size (0.05 eV without RPBE)"}, "reaction_energy_eV": {"rev-vdW-DF2": -0.35, "r²SCAN+rVV10": -0.57, "optB88-vdW": -0.42, "RPBE": -0.5, "range": "0.22 eV, 48% of their mean size (0.22 eV without RPBE)", "signs": "agree"}, "rates": {"about": "By transition-state theory, at kT/h over the highest in free energy of the top and the two sides, with no tunnelling, diffusion or count of equivalent paths. Where two fragments meet, a constant is per site, and is to be multiplied by both coverages. The adsorbate's atoms vibrate harmonically on a rigid slab, with imaginary modes and those under 50 cm⁻¹ raised to that, which understates the entropy of what is loosely bound.", "°C": [200, 300, 400], "forward": {"rev-vdW-DF2_zero_point_change_to_the_top_eV": -0.08, "rev-vdW-DF2_prefactor_over_the_top_at_300_°C_per_s": "1.2e+13", "log10_rate_constant_per_s": {"rev-vdW-DF2": [7.5, 8.5, 9.3], "r²SCAN+rVV10": [7.8, 8.8, 9.5], "optB88-vdW": [7.3, 8.4, 9.2], "RPBE": [8.1, 9.0, 9.7], "range": [0.8, 0.6, 0.5], "range_without_RPBE": [0.5, 0.4, 0.3]}}, "backward": {"rev-vdW-DF2_zero_point_change_to_the_top_eV": -0.03, "rev-vdW-DF2_prefactor_over_the_top_at_300_°C_per_s": "2.6e+12", "log10_rate_constant_per_s": {"rev-vdW-DF2": [2.7, 4.4, 5.6], "r²SCAN+rVV10": [0.6, 2.7, 4.1], "optB88-vdW": [1.8, 3.7, 5.0], "RPBE": [1.6, 3.5, 4.8], "range": [2.1, 1.7, 1.5], "range_without_RPBE": [2.1, 1.7, 1.5]}}}, "in_rev-vdW-DF2": {"apart": {"CH3CH(CH3)NCC*": "C to 2 Si; C to 1 Si; N to 1 Co and 1 Si", "CH3CH(CH3)N*": "N to 2 Si", "C2*": "C to 1 Co and 1 Si (×2)"}, "along_the_path": {"before": {"eV_against_the_top_on_the_structures_mesh": -0.27, "parting_C2–N3_Å": 1.49, "bonded": "C to 2 Si; C to 1 Co and 1 Si; N to 2 Si"}, "top": {"eV_against_the_top_on_the_structures_mesh": 0.0, "parting_C2–N3_Å": 1.92, "bonded": "C to 2 Si; C to 1 Co and 2 Si; N to 2 Si"}, "after": {"eV_against_the_top_on_the_structures_mesh": -0.75, "parting_C2–N3_Å": 2.97, "bonded": "C to 2 Si; C to 1 Co and 1 Si; N to 2 Si"}}, "at_the_top": {"bonds_to_the_slab_Å": {"C1–Si(s)": [1.89, 1.9], "C2–Co(s)": [1.94], "C2–Si(s)": [2.28, 2.38], "N3–Si(s)": [1.83, 1.85]}, "own_bonds_Å": {"C1–C2": 1.34, "N3–C4": 1.49, "C4–C6": 1.52, "C4–C10": 1.53}, "bader_charge_e": -2.71, "bader_charges_e": {"C1": -1.26, "C2": -0.28, "N3": -1.57, "C4": 0.33, "C6": 0.02, "C10": 0.02}, "work_function_eV": {"clean": 5.09, "with_it": 4.66}, "d_band_centre_of_the_bonded_atoms_when_clean_eV": -1.17, "largest_move_of_a_slab_atom_Å": 0.23, "wavenumbers_cm-1": "405i 66 72 99 224 229 237 265 276 399 412 446 499 537 597 645 831 902 927 943 1091 1118 1148 1297 1304 1348 1367 1389 1424 1429 1440 1449 2882 2930 2936 2999 3002 3019 3024", "structure_Å": "C1 0.00 0.00 1.02; C2 -1.10 0.76 1.05; N3 -0.83 2.65 1.18; C4 -0.88 3.12 2.60; H5 -0.88 4.22 2.55; C6 -2.16 2.67 3.30; H7 -2.18 3.08 4.32; H8 -2.21 1.57 3.36; H9 -3.05 3.03 2.76; C10 0.38 2.66 3.34; H11 1.29 2.99 2.82; H12 0.40 1.56 3.41; H13 0.39 3.08 4.35; Si(s) -0.96 -1.20 -0.09; Si(s) 1.62 -0.05 0.06; Co(s) -2.73 0.36 0.08; Si(s) -2.20 2.58 -0.03; Si(s) 0.40 3.31 -0.03"}}, "run_times": ["a search for a fragment's poses with the learned potential PET-MAD (103 atoms): 946 s on 16 vCPUs (AMD EPYC).", "a search for a step's saddles with the learned potential PET-MAD (103 atoms): 679 s on 16 vCPUs (AMD EPYC).", "rev-vdW-DF2 search for a saddle and its ends in our DFT code, with the learned potential PET-MAD choosing the steps (103 atoms): 613 s on 16 vCPUs (AMD EPYC).", "rev-vdW-DF2 relaxation of a slab in our DFT code (90 atoms): 25 s on 16 vCPUs (AMD EPYC).", "rev-vdW-DF2 single point on a slab in our DFT code, with a search for lower electronic states, 3 runs (90 to 103 atoms): 59 to 470 s each on 16 vCPUs (AMD EPYC, Intel Xeon).", "r²SCAN+rVV10 single point on a slab in our DFT code, with a search for lower electronic states, 2 runs (90 to 103 atoms): 132 to 318 s each on 16 vCPUs (AMD EPYC, Intel Xeon).", "optB88-vdW single point on a slab in our DFT code, with a search for lower electronic states, 2 runs (90 to 103 atoms): 53 to 154 s each on 16 vCPUs (AMD EPYC, Intel Xeon).", "RPBE single point on a slab in our DFT code, with a search for lower electronic states, 2 runs (90 to 103 atoms): 33 to 38 s each on 16 vCPUs (AMD EPYC).", "searches for saddles and their ends with a learned potential, and not DFT (103 atoms): 20 s on one shared H100.", "rev-vdW-DF2 force constants of an adsorbate by finite differences in our DFT code, 3 runs (103 atoms): 368 to 873 s each on 16 vCPUs (AMD EPYC, Intel Xeon)."]}